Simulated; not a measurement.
{"material": "amorphous SiO₂/largely crystalline HfO₂ with an oxide layer of 50% Cs and 50% Gd", "family": "dipole layers between amorphous silica and largely crystalline hafnia", "design": {"dopant": "Gd", "codopant": "Cs", "share": 50}, "added_cations_1e14_per_cm2": {"Cs": 3.63, "Gd": 3.63}, "method": "Learned potentials made this structure. NEP89 quenched the two films, and PET-MAD relaxed them, and then, with every mass set to 25 u, melted the middle of the stack at 5000 K, held it at 3200 K for 4.5 ps, cooled it to 1400 K in 9 ps and then to 100 K, and relaxed it. r²SCAN in VASP at 420 eV (PAW, Γ point, dipole correction) then relaxed it for up to 12 steps, towards 0.12 eV/Å. Atoms tagged 0 stayed where the potentials put them, and those tagged 2 moved as one body. A threshold shift is the vacuum step of a blank, which is the same stack with a layer of HfO₂, less this stack's. The learned potential is poor for open 4f shells, so it melted Y in place of Gd, and only the DFT relaxation tells the two apart. There Gd is trivalent, with its 4f electrons held in the core, so their levels are left out of the gap. Our DFT code has no PAW file of Eu, Gd or Yb with 4f in the core, so VASP calculated these cells. The undoped ones are our DFT code's.", "check_against_measurements": "This method missed its check: for six elements, differences between mean shifts were 0.32 V off, where 0.25 was allowed and predicting no change gives 0.44. That supports a large change's direction, and not its size. The other quantities are unchecked. No measured shift was compared for Cs. Measured with Gd alone, in other stacks: about −0.35 V from a cap of unknown dose, though +0.11 V without the gate's silicon overlayer (Caraveo-Frescas et al., Applied Physics Letters, 2012).", "limits": "There is no silicon channel, gate metal or fixed charge, and the layer was put at the interface by hand. The potentials have no explicit long-range electrostatics. PET-MAD's energies favour large dipoles more than r²SCAN's do, so it probably exaggerates differences between layers. The slab's free faces can set its gap. The melt's height is fixed by an assumed volume for each oxide, which the added thickness mostly repeats.", "note": "This is one small glass. Its step scatters from glass to glass by 0.6 to 1.2 V, depending on the layer, so only the mean of many is a prediction. A state's shares are of its weight inside VASP's PAW spheres, and another division would give other shares.", "zero_of_the_shifts": "The blank only adds HfO₂ to HfO₂, which should shift nothing, yet its vacuum step lies 0.26 ± 0.05 V from that of the stack with no layer, for an unknown cause. So the zero of these shifts is unsure by about that much, and those from the blank were mostly more negative than the measured ones.", "threshold_shift_of_all_cells_V": {"mean": -1.103, "standard_error": 0.09, "cells": 126, "mean_from_the_stack_with_no_layer": -0.842}, "r2SCAN": {"vacuum_step_hafnia_less_silica_eV": -1.568, "slab_gap_eV": 3.016, "highest_filled_state_shares": {"O": 0.94, "Si": 0.01, "Hf": 0.0, "Gd": 0.0, "Cs": 0.05}, "lowest_empty_state_shares": {"O": 0.15, "Si": 0.0, "Hf": 0.85, "Gd": 0.01, "Cs": 0.0}, "threshold_shift_V": -0.002, "largest_force_left_eV_per_angstrom": 0.232, "dopants": {"Cs": {"effective_coordination_number": 4.76, "oxygen_bond_angstrom": 3.084, "share_of_its_oxygens_on_Si": 0.8, "share_of_its_oxygens_on_Hf": 0.3}, "Gd": {"effective_coordination_number": 5.48, "oxygen_bond_angstrom": 2.292, "share_of_its_oxygens_on_Si": 0.55, "share_of_its_oxygens_on_Hf": 0.68}}, "Si_O_Si_bridges": 41, "oxygens_on_one_Si": 14, "O_O_bonds": 0}, "structure_from_the_learned_potentials": {"cell_angstrom": [10.5, 10.5, 30.0], "elements": "O Si Si O O Si Si O O Si O O O O O O Si Si O O O O O Si O O O O O Si O O Si Si Si O O O O O Si O Si O O Si O Si O O O O O O Si Si Si O Si O Si O O O O O Si Si Si O O O O O O O Hf O O Hf Hf O Hf O Hf O O Hf O O O Hf O O Hf O Hf O O Hf O O O O Hf O O O Hf Hf O O O Hf O Hf O Hf O O O Hf O Hf O Hf O O O Hf O O Hf O O Hf O Hf O O O Hf O O Gd O Gd O O O O Cs Cs Gd Cs Cs O O Gd O", "tags": "0111011010010010000011001111000001011000110100110100011000110100110110001221211212112121121222211112112222122112222121112112211212111221221121221111111111111111", "positions_angstrom": [[3.617, 1.126, 7.417], [2.32, 0.032, 9.899], [10.3, 9.984, 11.249], [8.538, 4.351, 17.844], [2.63, 7.328, 5.59], [6.786, 7.244, 11.85], [4.383, 0.424, 17.024], [6.095, 4.151, 5.827], [8.874, 8.096, 14.249], [1.507, 3.139, 6.213], [9.418, 0.23, 6.044], [1.764, 7.796, 10.113], [2.141, 4.634, 5.974], [0.182, 6.115, 6.036], [6.092, 2.924, 10.184], [10.441, 2.784, 5.881], [6.279, 2.517, 6.018], [1.749, 6.162, 6.366], [7.219, 9.412, 6.896], [8.988, 1.961, 7.967], [1.393, 0.768, 18.862], [2.92, 10.169, 16.929], [2.459, 2.173, 5.316], [8.832, 9.543, 6.997], [6.771, 6.053, 12.908], [3.661, 9.42, 9.904], [9.763, 8.618, 10.55], [2.498, 6.125, 12.107], [9.32, 8.074, 6.601], [2.61, 7.685, 8.686], [4.846, 8.746, 6.357], [6.202, 2.205, 7.616], [6.778, 5.261, 6.818], [10.323, 8.776, 13.779], [9.443, 6.507, 6.972], [1.08, 0.415, 8.807], [9.696, 0.855, 10.515], [1.699, 2.822, 7.808], [9.465, 6.393, 8.604], [7.808, 2.2, 5.566], [1.309, 6.921, 11.499], [5.263, 7.529, 11.248], [3.26, 8.761, 6.134], [10.423, 6.171, 11.003], [5.09, 1.649, 5.301], [9.194, 1.832, 6.342], [3.014, 1.514, 9.907], [7.423, 8.984, 14.123], [9.324, 9.931, 8.495], [7.838, 6.931, 10.649], [3.969, 6.852, 9.0], [2.619, 8.9, 7.611], [6.53, 4.688, 8.318], [6.436, 8.093, 15.085], [8.632, 3.789, 16.28], [3.077, 2.262, 8.444], [6.088, 8.315, 7.263], [6.265, 6.781, 6.773], [9.371, 7.048, 10.126], [1.447, 10.199, 11.229], [3.602, 1.123, 5.786], [3.55, 3.689, 17.344], [8.343, 5.433, 6.473], [1.749, 6.509, 7.974], [7.029, 8.709, 12.563], [0.75, 7.876, 12.794], [5.746, 3.326, 8.695], [9.943, 0.845, 8.889], [4.728, 8.068, 9.844], [5.972, 8.356, 8.896], [3.092, 10.142, 5.283], [4.138, 3.494, 8.544], [4.227, 0.806, 18.677], [0.281, 7.938, 22.693], [0.329, 9.689, 24.648], [7.514, 6.74, 17.125], [1.695, 9.687, 23.173], [0.591, 9.202, 15.113], [7.059, 3.964, 15.602], [6.944, 2.68, 23.192], [0.328, 8.01, 20.475], [5.533, 0.935, 22.703], [5.402, 3.98, 16.973], [4.216, 9.741, 20.685], [9.536, 4.432, 24.284], [1.154, 8.53, 18.637], [8.388, 9.685, 24.713], [0.193, 4.329, 20.512], [4.118, 8.074, 18.624], [8.055, 4.43, 22.905], [6.055, 4.783, 18.881], [6.944, 6.182, 23.191], [3.131, 9.685, 24.708], [8.39, 6.185, 24.713], [1.695, 2.686, 23.17], [6.689, 9.576, 21.091], [5.186, 7.872, 20.579], [1.134, 4.254, 18.865], [5.066, 5.967, 16.37], [6.947, 9.682, 23.187], [9.587, 2.243, 19.907], [1.612, 9.627, 20.985], [5.574, 2.681, 24.664], [5.528, 4.43, 22.705], [1.694, 6.187, 23.173], [2.81, 7.938, 22.889], [6.584, 2.565, 17.8], [8.058, 7.932, 22.9], [9.534, 7.934, 24.283], [5.137, 4.608, 20.704], [4.042, 6.209, 20.73], [5.53, 7.926, 22.704], [8.389, 2.68, 24.717], [9.536, 0.934, 24.282], [5.575, 6.179, 24.664], [2.898, 9.603, 19.11], [0.278, 4.436, 22.692], [8.002, 9.46, 19.44], [9.574, 9.81, 20.598], [9.111, 7.522, 19.573], [0.331, 2.687, 24.649], [5.441, 0.966, 20.52], [6.706, 2.775, 21.029], [4.277, 4.435, 24.285], [5.573, 9.683, 24.654], [5.724, 7.705, 17.096], [1.012, 6.191, 20.971], [2.812, 0.935, 22.887], [8.749, 4.699, 20.23], [4.277, 7.934, 24.285], [6.651, 6.217, 20.994], [5.59, 9.798, 16.967], [0.338, 0.9, 20.603], [2.808, 4.439, 22.889], [0.33, 6.185, 24.65], [7.79, 6.069, 19.043], [0.283, 0.94, 22.691], [4.278, 0.934, 24.284], [8.799, 9.974, 17.629], [1.42, 2.656, 21.062], [8.061, 0.933, 22.897], [7.821, 2.935, 19.322], [3.132, 2.686, 24.7], [3.132, 6.188, 24.705], [7.293, 0.883, 16.487], [9.043, 2.233, 16.311], [0.432, 10.021, 17.088], [7.126, 0.81, 19.362], [9.885, 10.047, 12.813], [4.924, 1.604, 16.093], [7.515, 0.006, 14.514], [1.64, 5.872, 16.514], [3.584, 8.615, 13.693], [7.593, 6.064, 14.939], [7.928, 2.608, 12.281], [4.202, 4.03, 11.924], [9.412, 4.879, 15.385], [6.585, 7.941, 19.039], [2.617, 2.712, 18.943], [4.246, 2.777, 20.444]]}, "structure_after_r2SCAN": {"cell_angstrom": [10.5, 10.5, 30.0], "elements": "O Si Si O O Si Si O O Si O O O O O O Si Si O O O O O Si O O O O O Si O O Si Si Si O O O O O Si O Si O O Si O Si O O O O O O Si Si Si O Si O Si O O O O O Si Si Si O O O O O O O Hf O O Hf Hf O Hf O Hf O O Hf O O O Hf O O Hf O Hf O O Hf O O O O Hf O O O Hf Hf O O O Hf O Hf O Hf O O O Hf O Hf O Hf O O O Hf O O Hf O O Hf O Hf O O O Hf O O Gd O Gd O O O O Cs Cs Gd Cs Cs O O Gd O", "tags": "0111011010010010000011001111000001011000110100110100011000110100110110001221211212112121121222211112112222122112222121112112211212111221221121221111111111111111", "positions_angstrom": [[3.617, 1.126, 7.417], [2.342, 0.024, 9.878], [10.344, 10.002, 11.252], [8.802, 4.386, 17.735], [2.63, 7.328, 5.59], [6.837, 7.249, 11.812], [4.729, 0.397, 16.936], [6.095, 4.151, 5.827], [9.026, 8.031, 14.168], [1.507, 3.139, 6.213], [9.418, 0.23, 6.044], [1.763, 7.788, 10.104], [2.141, 4.634, 5.974], [0.182, 6.115, 6.036], [6.113, 2.943, 10.176], [10.441, 2.784, 5.881], [6.279, 2.517, 6.018], [1.749, 6.162, 6.366], [7.219, 9.412, 6.896], [8.988, 1.961, 7.967], [1.744, 0.77, 18.753], [3.272, 10.146, 16.826], [2.459, 2.173, 5.316], [8.832, 9.543, 6.997], [6.889, 6.039, 12.85], [3.668, 9.403, 9.905], [9.79, 8.635, 10.559], [2.544, 5.982, 11.985], [9.32, 8.074, 6.601], [2.61, 7.685, 8.686], [4.846, 8.746, 6.357], [6.202, 2.205, 7.616], [6.778, 5.261, 6.818], [10.474, 8.725, 13.739], [9.443, 6.507, 6.972], [1.088, 0.396, 8.792], [9.728, 0.864, 10.515], [1.699, 2.822, 7.808], [9.465, 6.393, 8.604], [7.808, 2.2, 5.566], [1.372, 6.851, 11.46], [5.306, 7.537, 11.248], [3.26, 8.761, 6.134], [10.43, 6.166, 10.99], [5.09, 1.649, 5.301], [9.194, 1.832, 6.342], [3.026, 1.506, 9.898], [7.599, 8.956, 14.052], [9.324, 9.931, 8.495], [7.866, 6.924, 10.592], [3.969, 6.852, 9.0], [2.619, 8.9, 7.611], [6.53, 4.688, 8.318], [6.602, 8.087, 15.017], [8.988, 3.746, 16.208], [3.077, 2.262, 8.444], [6.088, 8.315, 7.263], [6.265, 6.781, 6.773], [9.408, 7.083, 10.112], [1.489, 10.21, 11.218], [3.602, 1.123, 5.786], [3.888, 3.746, 17.174], [8.343, 5.433, 6.473], [1.749, 6.509, 7.974], [7.149, 8.702, 12.504], [0.879, 7.818, 12.752], [5.746, 3.326, 8.695], [9.958, 0.836, 8.889], [4.738, 8.058, 9.846], [5.972, 8.356, 8.896], [3.092, 10.142, 5.283], [4.138, 3.494, 8.544], [4.565, 0.799, 18.575], [0.605, 7.955, 22.56], [0.653, 9.706, 24.515], [7.897, 6.849, 17.044], [2.019, 9.704, 23.04], [0.782, 9.123, 15.06], [7.402, 3.76, 15.55], [7.268, 2.697, 23.058], [0.655, 8.028, 20.354], [5.857, 0.952, 22.57], [5.761, 3.961, 16.906], [4.56, 9.748, 20.539], [9.86, 4.448, 24.15], [1.472, 8.54, 18.533], [8.712, 9.702, 24.58], [0.526, 4.341, 20.397], [4.445, 8.059, 18.501], [8.379, 4.447, 22.772], [6.362, 4.879, 18.755], [7.268, 6.198, 23.058], [3.455, 9.702, 24.574], [8.714, 6.202, 24.58], [2.019, 2.703, 23.037], [7.018, 9.57, 20.98], [5.514, 7.882, 20.474], [1.43, 4.296, 18.736], [5.601, 5.905, 16.208], [7.271, 9.699, 23.054], [9.961, 2.259, 19.805], [1.952, 9.64, 20.867], [5.898, 2.698, 24.531], [5.852, 4.447, 22.572], [2.018, 6.204, 23.04], [3.134, 7.955, 22.756], [6.836, 2.572, 17.84], [8.382, 7.949, 22.767], [9.858, 7.95, 24.15], [5.493, 4.628, 20.578], [4.392, 6.218, 20.621], [5.854, 7.943, 22.571], [8.713, 2.697, 24.584], [9.86, 0.951, 24.149], [5.899, 6.196, 24.531], [3.229, 9.588, 18.983], [0.602, 4.453, 22.558], [8.328, 9.448, 19.355], [9.931, 9.839, 20.452], [9.431, 7.529, 19.503], [0.655, 2.704, 24.516], [5.788, 0.993, 20.377], [7.046, 2.816, 20.91], [4.601, 4.452, 24.152], [5.897, 9.7, 24.521], [6.06, 7.712, 17.02], [1.336, 6.208, 20.85], [3.136, 0.952, 22.754], [9.091, 4.708, 20.109], [4.601, 7.951, 24.152], [6.99, 6.224, 20.891], [5.954, 9.794, 16.935], [0.699, 0.912, 20.488], [3.132, 4.456, 22.756], [0.654, 6.202, 24.516], [8.121, 6.088, 18.939], [0.607, 0.957, 22.558], [4.602, 0.95, 24.151], [9.063, 9.951, 17.547], [1.764, 2.679, 20.937], [8.385, 0.95, 22.764], [8.2, 2.945, 19.239], [3.456, 2.703, 24.567], [3.456, 6.205, 24.571], [7.599, 0.936, 16.384], [9.476, 2.215, 16.425], [0.679, 10.087, 16.999], [7.51, 0.822, 19.321], [10.018, 10.021, 12.83], [5.257, 1.588, 16.012], [7.767, -0.04, 14.469], [1.888, 5.862, 16.312], [3.696, 8.801, 13.578], [7.75, 5.987, 14.899], [8.446, 3.477, 11.453], [4.281, 3.826, 12.096], [9.69, 4.823, 15.251], [6.906, 7.941, 18.956], [2.943, 2.745, 18.785], [4.606, 2.808, 20.292]]}, "run_times": ["melt and quench of 2 cells with the learned potential PET-MAD, 64 runs (160 atoms): 2,176 to 5,678 s each on 4 vCPUs (AMD EPYC, Intel Xeon).", "r²SCAN relaxation in VASP, 126 runs (160 atoms): 1,190 to 7,216 s each on 16 vCPUs (AMD EPYC, Intel Xeon).", "HSE06 single point in VASP, 4 runs (160 atoms): 1,273 to 1,780 s each on 16 vCPUs (AMD EPYC, Intel Xeon)."]}